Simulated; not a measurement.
{"formula": "Sb2S3", "space_group": "R-3m", "property": "Seebeck coefficient against doping and temperature", "of": {"carriers": "electrons"}, "method": {"name": "Boltzmann equation at a constant relaxation time, on HSE06's bands with spin–orbit coupling, as our own script fitted them to its levels and r²SCAN's", "program": "The DFT code and BoltzTraP2 26.3.1", "known_error": "In our tests on 16 doped crystals with gaps under 1 eV in r²SCAN, it missed 66 measured coefficients by 20 μV/K in the median, and nine in ten by under 70. Our checks add no k-points between the lines that a note describes, so a value can occasionally be off by several times what they show, above all where many bands cross near an edge, as in a supercell."}, "notes": ["Each mass is that of one parabolic band with as many electrons and the same conductivity or Seebeck coefficient. Those are of the electrons alone, and count the undoped crystal's own among them.", "While one sign of carrier conducts, the coefficient depends on how the relaxation time changes with energy, and not on its length. The second set of values has scattering in proportion to the density of states, which in doped crystals missed measurements by more, nearly always falling short, and sometimes had the wrong sign.", "Doping only moves the Fermi level in the static crystal's bands, which is crude at 10²¹ per cm³. Phonon drag and polarons are left out, and whether the crystal can be so doped or so heated isn't calculated.", "The remaining notes are on the crystal's structure and ground state.", "Without spin–orbit coupling, a narrow gap in r²SCAN+rVV10 of a compound of Sb, Te, Hg or Tl can be too wide as well as too narrow."], "caution": "Some of these results are doubtful; see the notes after them.", "structure": {"cell": {"a": 3.891, "c": 27.869}, "sites": [["Sb", "6c", 0, 0, 0.3983], ["S", "3a", 0, 0, 0], ["S", "6c", 0, 0, 0.2172]], "relaxed_in": "r²SCAN+rVV10", "starting_structure": "a calculated one from the Alexandria database"}, "values": {"net_doping_per_cm3": [1e+18, 1e+19, 1e+20, 1e+21], "seebeck_coefficient_microvolt_per_K": {"300 K": [-352, -174, -57, null], "600 K": [-456, -264, -101, null], "900 K": [-306, -313, -139, null]}, "seebeck_coefficient_with_scattering_by_density_of_states_microvolt_per_K": {"300 K": [-288, -112, -36, null], "600 K": [-386, -198, -64, null], "900 K": [-388, -253, -91, null]}, "seebeck_coefficient_by_axis_microvolt_per_K": {"a": {"300 K": [-354, -176, -58, null], "600 K": [-458, -267, -102, null], "900 K": [-353, -316, -139, null]}, "c": {"300 K": [-320, -135, 7, null], "600 K": [-386, -198, -32, null], "900 K": [345, -223, -136, null]}}, "conductivity_over_relaxation_time_1e18_per_ohm_m_s": {"300 K": [0.11, 1.1, 8.6, null], "600 K": [0.099, 0.96, 8.1, null], "900 K": [0.14, 0.86, 7.5, null]}, "conductivity_over_relaxation_time_by_axis_1e18_per_ohm_m_s": {"a": {"300 K": [0.16, 1.5, 13, null], "600 K": [0.14, 1.4, 12, null], "900 K": [0.2, 1.3, 11, null]}, "c": {"300 K": [0.019, 0.16, 0.45, null], "600 K": [0.011, 0.1, 0.4, null], "900 K": [0.029, 0.072, 0.39, null]}}, "undoped_seebeck_coefficient_microvolt_per_K": {"300 K": -488, "600 K": -178, "900 K": -90}, "undoped_seebeck_coefficient_with_scattering_by_density_of_states_microvolt_per_K": {"300 K": -906, "600 K": -513, "900 K": -379}, "undoped_seebeck_coefficient_by_axis_microvolt_per_K": {"a": {"300 K": -694, "600 K": -302, "900 K": -184}, "c": {"300 K": 702, "600 K": 614, "900 K": 555}}, "undoped_conductivity_over_relaxation_time_1e18_per_ohm_m_s": {"300 K": 1.7e-06, "600 K": 0.0051, "900 K": 0.1}, "undoped_conductivity_over_relaxation_time_by_axis_1e18_per_ohm_m_s": {"a": {"300 K": 2.2e-06, "600 K": 0.0066, "900 K": 0.14}, "c": {"300 K": 7.5e-07, "600 K": 0.0021, "900 K": 0.04}}, "undoped_carriers_of_each_sign_per_cm3": {"300 K": 10000000000000.0, "600 K": 3.4e+16, "900 K": 7.9e+17}, "fermi_level_above_the_conduction_band_bottom_eV": {"300 K": [-0.04, 0.04, 0.19, null], "600 K": [-0.14, -0.01, 0.17, null], "900 K": [-0.24, -0.08, 0.15, null]}, "conductivity_mass_in_electron_masses": {"300 K": [0.25, 0.26, 0.33, null], "600 K": [0.29, 0.29, 0.35, null], "900 K": [0.32, 0.33, 0.38, null]}, "seebeck_mass_in_electron_masses": {"300 K": [0.33, 0.35, 0.41, null], "600 K": [0.38, 0.38, 0.39, null], "900 K": [0.39, 0.39, 0.39, null]}, "highest_power_factor_over_relaxation_time_1e10_W_per_m_K2_s": {"300 K": 3.7, "600 K": 9.3, "900 K": 19}, "doping_at_that_power_factor_per_cm3": {"300 K": 3e+19, "600 K": 5e+19, "900 K": 6e+20}, "seebeck_coefficient_at_that_power_factor_microvolt_per_K": {"300 K": -104, "600 K": -148, "900 K": -80}, "with_a_coefficient_of_at_least_100_microvolt_per_K": {"highest_power_factor_over_relaxation_time_1e10_W_per_m_K2_s": {"900 K": 15}, "doping_at_that_power_factor_per_cm3": {"900 K": 8e+19}, "seebeck_coefficient_at_that_power_factor_microvolt_per_K": {"900 K": -158}}, "gap_of_these_bands_eV": 0.7}, "ground_state": {"method": "r²SCAN+rVV10", "program": "dft", "energy_above_hull_meV_per_atom": 76, "magnetic_order": "none"}, "notes_on_the_results": {"notes": ["The bands are r²SCAN's, corrected by a fit to HSE06's own levels at 58 k-points. Near the edges the fit misses a point that is left out of it by about 2 meV, on average.", "The bands have a gap of 0.70 eV, against a gap of 0.47 eV in r²SCAN with spin–orbit coupling.", "Within 0.3 eV of their bottom, the conduction bands have minima at Γ (one valley).", "The sums count the calculated bands' states within 1.2 eV of the band edges, with BoltzTraP2's limit on the Fermi function's argument (fd._FD_XMAX) set to 60. For the second set, our script finds the mean squared velocity at each energy in bins of 0.005 meV, on up to eight randomly shifted k-meshes.", "BoltzTraP2 interpolated the bands from 573 k-points that symmetry leaves distinct, and misses further points near the edges by about 1 meV. The crystal's lattice planes lie up to 9.3 Å apart, so each k-point near a band edge was put on a line of 12 across the zone, at right angles to those planes. As a check, the sums were repeated with lines of half as many, and with a Fourier series that is smoother from one line to the next, each time with other random shifts. That changes the given tables of Seebeck coefficients and conductivities by 2% or less, with a coefficient's size taken as at least 86 μV/K and at most 500.", "The undoped crystal's own electrons and holes change the coefficient by 10 μV/K or more up to 10¹⁸ per cm³ at 900 K, and the second set's often at heavier doping and lower temperature too. Those values hang on the gap, and on giving electrons and holes the same relaxation time.", "The undoped values hang on the gap, and the coefficient above all on the assumption that electrons and holes have the same relaxation time. At 300 and 600 K they hold only for a perfect crystal, since a real one's defects can outnumber so few carriers.", "A null Seebeck coefficient at one doping is where the Fermi level would lie over 0.5 eV beyond the gap, which wasn't calculated.", "The values without an axis are for grains of all orientations side by side. It can conduct under 5% as well along c as it does at best, so the coefficient there is of little use, and a few carriers of the other sign can set it.", "The highest power factor is sought among the dopings of 10¹⁷ to 10²¹ per cm³ that give the coefficient the carriers' own sign, and leave the Fermi level within 0.5 eV of the gap. At 900 K it is still rising at one of those limits. At 900 K its coefficient is under 100 μV/K in size, so the carriers' own conduction of heat would leave a poor thermoelectric.", "The remaining notes are on the crystal's structure and ground state.", "The crystal lies 76 meV per atom above another structure of this formula, one from the Materials Project in space group Pnma, whose strongest bonds, judged by their lengths, form chains."]}, "run_times": {"this_property": ["r²SCAN single point, 2 runs (5 atoms): 4 s (100 k-points) and 7 s (432 k-points) on 4 vCPUs (AMD EPYC).", "r²SCAN single point with band energies, 2 runs (5 atoms, 242 k-points): 9 s (bands at 104 k-points) and 9 s (bands at 7 k-points) on 4 vCPUs (AMD EPYC).", "r²SCAN+SOC single point with band energies, 3 runs (5 atoms, 200 k-points): from 6 s (bands at 139 k-points) to 10 s (bands at 49 k-points) on 16 vCPUs, summing to 23 s.", "r²SCAN+SOC single point with band energies, 3 runs (5 atoms, 200 k-points): from 11 s (bands at 5 k-points) to 14 s (bands at 10 k-points) on 4 vCPUs (Intel Xeon), summing to 36 s.", "Gaussian-process model of a hybrid's correction to the bands, 3 runs: 1 s each on 4 vCPUs (AMD EPYC), summing to 3 s.", "HSE06+SOC single point with band energies, 2 runs (5 atoms, 64 k-points, light settings): 1.8 min (bands at 28 k-points) and 1.9 min (bands at 20 k-points) on 16 vCPUs (Intel Xeon).", "r²SCAN+SOC single point with band energies, 2 runs (5 atoms, 200 k-points): 24 s (bands at 188 k-points) and 24 s (bands at 187 k-points) on 16 vCPUs (Intel Xeon).", "BoltzTraP2, band interpolation and Boltzmann transport, 3 runs (5 atoms, 4 bands): from 20 s to 25 s (both of those: 573 irreducible k-points) on 4 vCPUs (AMD EPYC), summing to 66 s.", "BoltzTraP2, band interpolation and search for valleys (5 atoms, 4 bands, 204 irreducible k-points): 7 s on 4 vCPUs (AMD EPYC).", "Together these used 87 vCPU-minutes."]}}